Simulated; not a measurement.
{"formula": "Pd16S7", "space_group": "I-43m", "property": "pair of antisites", "of": {"defect": "Pd and S on each other's sites", "charge": 0}, "method": {"name": "r²SCAN supercell, relaxed in a fixed cell", "program": "dft", "known_error": "It wasn't checked against measurement; in seven tests a larger cell changed it by up to 0.34 eV, and may change it by more where the two atoms aren't neighbours or leave their sites."}, "notes": ["Two nearby atoms of unlike elements, from among Pd and S, were exchanged in a supercell of 92 atoms that repeats every 12.7 Å, and all atoms were relaxed in the fixed cell.", "An element's sites are numbered in the order in which the structure lists them."], "structure": {"cell": {"a": 8.986}, "sites": [["Pd", "8c", 0.1159, 0.1159, 0.1159], ["Pd", "24g", 0.1692, 0.1692, 0.4175], ["S", "6b", 0, 0.5, 0.5], ["S", "8c", 0.3438, 0.3438, 0.3438]], "relaxed_in": "r²SCAN", "starting_structure": "a measured one from the Crystallography Open Database"}, "values": {"energy_to_exchange_two_nearby_atoms_eV": 2.17}, "ground_state": {"method": "r²SCAN", "program": "dft", "energy_above_hull_meV_per_atom": 0, "magnetic_order": "none"}, "notes_on_the_results": {"notes": ["The cheapest pair is Pd1–S2 (2.50 Å), whose exchange takes 2.17 eV.", "The mean distance to the atoms that were nearest to each site goes from 2.65 to 2.79 Å with S on Pd1's site (4 Pd and 2 S, which end at 2.20 to 3.28 Å) and from 2.41 to 2.57 Å with Pd on S2's site (1 S and 5 Pd, which end at 2.20 to 2.80 Å). The distances that shorten by 0.4 Å or more, to under 3.6 Å, are 1 Pd–S from 3.26 to 2.33 Å, 2 Pd–S from 2.79 to 2.36 Å, 2 Pd–Pd from 3.75 to 3.31 Å, 1 Pd–S from 3.67 to 3.10 Å, 2 Pd–S from 3.75 to 3.35 Å and 1 Pd–S from 3.97 to 3.54 Å. One S atom moves by 1.1 Å.", "A learned potential (PET-OMat) gave DFT its first guesses, and found no other low minimum by pushing the atoms around this pair, leaving aside any in which it goes back. Also relaxed: Pd2–S1 (2.27 Å), 0.14 eV higher; Pd2–S2 (2.32 Å) from a pushed guess, 0.23 eV higher; Pd2–S2 (2.32 Å) from its first guess, 0.27 eV higher; Pd1–S1 (3.75 Å), 1.04 eV higher. Part of that comparison is only on the relaxation's coarser k-points. The relaxation kept any symmetry that the pair has, which may be all that stops its atoms from going back."]}, "run_times": {"this_property": ["The learned potential PET-OMat, relaxations of a supercell with an antisite pair (92 atoms, 4 defect positions): 96 s on 16 vCPUs (AMD EPYC).", "r²SCAN relaxation in a fixed cell, 6 runs (92 atoms, 16 k-points): from 2.1 min (5 steps) to 3.6 min (7 steps) on 16 vCPUs (AMD EPYC), summing to 19 min.", "r²SCAN single point, 12 runs (92 atoms): from 3.5 min (16 k-points, spin-polarised) to 10 min (5×5×5 k-mesh) on 16 vCPUs (AMD EPYC), summing to 57 min.", "r²SCAN single point, 2 runs (23 atoms): 21 s (4×4×4 k-mesh) and 47 s (500 k-points) on 4 vCPUs.", "Together these used 21 vCPU-hours.", "Its runs, timed or not, include those on the perfect crystal."]}}